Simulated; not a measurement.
{"formula": "Hg3AsS4Cl", "space_group": "P6_3mc", "property": "relaxed structure and ground state", "method": {"name": "vdW-DF-cx", "program": "VASP 6.6.1", "in_general": "The crystal is relaxed with density functional theory in VASP, a plane-wave PAW code, using vdW-DF-cx, a nonlocal van der Waals functional, with spin. DFT starts from a learned potential's guess (PET-MAD or PET-OMat) where that lies near the starting structure, and from the starting structure too where the guess goes far. A few collinear magnetic orders are tried wherever a moment survives, and the relaxation keeps the starting symmetry unless such an order lowers it. All this is at 0 K, for perfectly ordered crystals, without zero-point energy, spin–orbit coupling or a Hubbard U. VASP gives the energies, forces and stresses, and our own optimiser moves the atoms and the cell, with the stress corrected for the finite cutoff."}, "structure": {"cell": {"a": 7.477, "c": 8.855}, "sites": [["Hg", "6c", 0.4963, 0.5037, 0], ["As", "2a", 0, 0, 0.0226], ["S", "2b", "1/3", "2/3", 0.1446], ["S", "6c", 0.1482, 0.8518, 0.3798], ["Cl", "2b", "1/3", "2/3", 0.718]], "relaxed_in": "vdW-DF-cx", "starting_structure": "a measured one from the Crystallography Open Database", "before_relaxation": {"space_group": "P6_3mc", "cell": {"a": 7.431, "c": 9.003}, "sites": [["Hg", "6c", 0.4959, 0.5041, 0], ["As", "2a", 0, 0, 0.0227], ["S", "2b", "1/3", "2/3", 0.1387], ["S", "6c", 0.1486, 0.8514, 0.3859], ["Cl", "2b", "1/3", "2/3", 0.7193]]}}, "values": {"volume_Å3_per_atom": 23.82, "density_g_per_cm3": 6.51, "formation_energy_eV_per_atom": -0.274, "band_gap_eV": 1.34, "least_direct_gap_eV": 1.76, "magnetic_order": "none"}, "measured": ["Measured at an unlisted temperature: a = 7.431 Å and c = 9.003 Å (Inorganic Chemistry, 2000; COD 4321633). The relaxed volume is 0.4% smaller. In the measured cell, the relaxed fractional coordinates put every atom within 0.07 Å of its measured place."], "notes_on_the_results": {"notes": ["Relaxed Hg₃AsS₄Cl: space group P6_3mc, 18 atoms in the primitive cell, 23.82 Å³ per atom, 6.51 g/cm³", "Neighbours: Hg has 3 S (1 at 2.47 and 2 at 2.54 Å) and 2 Cl at 2.93 and 3.27 Å. As has 3 S at 2.30 Å [AsS₃ trigonal pyramid]. S1 has 3 Hg at 2.47 Å. S2 has 1 As at 2.30 Å and 2 Hg at 2.54 Å. Cl has 6 Hg (3 at 2.93 and 3 at 3.27 Å). The shortest Hg–Hg distance is 3.66 Å.", "Formation energy: −0.274 eV per atom, from β-Hg (space group I4/mmm; vdW-DF-cx puts this form 13 meV per atom lower than α-Hg), grey As (space group R-3m), orthorhombic S₈ (space group Fddd) and Cl₂ molecules.", "Magnetism: no moments survive from a start with parallel spins.", "Band gap (vdW-DF-cx): 1.34 eV, indirect, from K to a point near k = (0, 0, 0.3). The least direct gap is 1.76 eV, at a point near k = (0, 0, 0.3). Here k is in the reciprocal axes of the conventional cell."]}, "run_times": {"this_calculation": ["The learned potential PET-MAD, first guess at the structure, which DFT may not use (18 atoms): 10 s on 4 vCPUs (AMD EPYC).", "VASP, vdW-DF-cx single point (18 atoms, 18 k-points, spin-polarised, light settings): 62 s on 32 vCPUs (Intel Xeon).", "The learned potential PET-OMat, finite-difference Hessian to precondition DFT's relaxation, 2 runs (18 atoms): 8 to 10 s each on 4 vCPUs (AMD EPYC).", "VASP, vdW-DF-cx relaxation, 2 runs (18 atoms): 4.7 min (4×4×4 k-mesh, 3 steps) and 6.1 min (18 k-points, 5 steps) on 32 vCPUs (Intel Xeon).", "VASP, vdW-DF-cx single point with band energies (18 atoms, 3×3×3 k-mesh, bands at 50 k-points): 3.5 min on 32 vCPUs (Intel Xeon).", "Together these used 8.2 vCPU-hours."]}}